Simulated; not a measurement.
{"series": "Scattering at Pt2Si(112), with about 8 annealed adsorbed atoms on each nm²", "what_changes": "the element", "about": "These values are gathered from the members' own records, and the series may have further members that aren't given here. A pair of members is compared in the methods that have both. The methods disagree on it if two put it in opposite orders, each by more than any stated margin, and it's otherwise too close to tell if one is within that margin. Signs are counted likewise. A percentage is null where the mean size is within the margin. Agreement between methods doesn't show that they're right.", "quantities": [{"quantity": "drift_lost", "methods_and_checks": ["Plane-wave PAW DFT in the DFT code gave the probabilities with which the face reflects each Bloch state at the Fermi level of a half-infinite crystal into each other one. Boltzmann's equation then gave what that costs a current along the face, with the crystal's own band velocities and one mean free path for all states. Nothing is fitted. Structures were relaxed in r²SCAN (with rVV10 under a sheet), in cells about 1 nm wide, but for steps and ordered layers. A learned potential first relaxed any defects and roughness, and annealed or melted any cover that was laid at random, which may have ordered. All methods share those structures. Faces and their endings were chosen by their geometry, and not by their energies. drift_lost is 0 for a face that keeps every electron's velocity along it, and 1 for a diffuse one, and it passes 1 where electrons are turned back. One minus it is the specularity that gives a thick film the same resistivity under Fuchs' boundary condition on this crystal's own Fermi surface. That isn't the one that the free-electron formula would fit, nor the share that keeps its wavevector. The added resistivity times the thickness is for one such face on a film that is much thicker than the mean free path, and doesn't depend on that path. Both are means over the current's directions in the face, unless one is named. A point defect's cross-section is the rise in drift_lost over the flat bare face's, times the area for each defect. The atoms are frozen. Left out are roughness on scales beyond the cell, any conduction by surface states or by a covering layer itself, collisions while an electron lingers at the face, and a thin film's own quantised bands. This method missed its lab check. The main method differed from 14 measured rises in resistivity of thin single-crystal films, of 6 elemental metals, by a factor of 1.8 on average (all too low), with a guessed roughness or cover and the other face diffuse. In the one magnet it was over fourfold too low. It differed from 12 measured effects of covering or roughening a face by a factor of 2.0 on average, and on differences between one metal's covers did hardly better than predicting none. Nearly all of those measurements are from one laboratory. No compound has a firm check. Earlier calculations of scattering at faces missed too. For adsorbates in eight small cells, a cutoff of 570 eV, a thicker slab and a denser self-consistent mesh each moved drift_lost by at most 1.5%, four times the summed k-points by at most 3% (but one bare face's by 7%), and a deeper and finer relaxation by at most 6%. Cells 1.5 times as wide moved it by at most 3% for four rough faces and by +13% for an oxidised one, and raised four lone adsorbates' cross-sections by 0 to 23%. A smearing of 0.2 eV can itself change a face's reflections. Quantum wave packets, in tight-binding models fitted to DFT, were run on wide unrelaxed films 4 to 10 nm thick, with a lifetime of 15 fs. Their rise over the bulk's resistivity was the following multiple of this model's for the same finite film: 1.07 to 1.4 for rough Cu(111) and Cu(100), 1.4 to 1.6 for rough Rh(111), 1.6 to 2.4 for rough Mo(100), 0.8 to 0.9 for flat Cu(111), 1.2 to 1.3 for flat Rh(111), and 1.6 to 1.9 for flat Mo(100). On flat Cu(100) they gave a rise of 2 to 4%, where this model gives under 0.5%."], "members": [{"member": "flat and bare", "r²SCAN": 0.789, "PBEsol": 0.78, "LAK": 0.801, "PBEsol+SOC": 0.813}, {"member": "about 8 O atoms on each nm², laid at random and annealed", "r²SCAN": 0.939, "PBEsol": 0.932, "LAK": 0.943, "PBEsol+SOC": 0.92}], "agreement": {"margin": 0.02, "all methods": {"on_each_member's_sign": {"agree": 2, "disagree": 0}, "on_each_pair's_order": {"agree": 1, "disagree": 0}}, "PBEsol against r²SCAN": {"on_each_member's_sign": {"agree": 2, "disagree": 0}, "on_each_pair's_order": {"agree": 1, "disagree": 0}, "mean_difference": -0.008, "mean_absolute_difference_as_percent_of_the_mean_size": 0.9, "mean_absolute_difference_in_changes_between_members_as_percent_of_their_mean_size": 1.3}, "LAK against r²SCAN": {"on_each_member's_sign": {"agree": 2, "disagree": 0}, "on_each_pair's_order": {"agree": 1, "disagree": 0}, "mean_difference": 0.008, "mean_absolute_difference_as_percent_of_the_mean_size": 0.9, "mean_absolute_difference_in_changes_between_members_as_percent_of_their_mean_size": 5.3}, "PBEsol+SOC against r²SCAN": {"on_each_member's_sign": {"agree": 2, "disagree": 0}, "on_each_pair's_order": {"agree": 1, "disagree": 0}, "mean_difference": 0.0025, "mean_absolute_difference_as_percent_of_the_mean_size": 2.5, "mean_absolute_difference_in_changes_between_members_as_percent_of_their_mean_size": 28.7}}}]}